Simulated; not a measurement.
{"material": "Er on 3C-SiC(001)", "family": "contacts to silicon carbide", "design": {"semiconductor": "3C-SiC", "face": "(001)", "contact": "Er"}, "name": "Er on 3C-SiC(001)", "semiconductor": "3C-SiC", "semiconductor_face": "(001)", "contact": "Er", "contact_structure": "hcp", "contact_space_group": "P6_3/mmc", "spin": "none, so any magnetic order is left out", "terminating_element": null, "segregated_element": null, "method": "Periodic cells of alternating semiconductor and contact, each with two interfaces and its own orientation of the contact, which takes the strain. The learned potential PET-MAD chose each cell's endings and arrangement. Our DFT code then relaxed all but the semiconductor's middle in r²SCAN (PAW, 480 eV). A barrier joins r²SCAN's Fermi level to the bulk's HSE06 band edges through the electrostatic potential in that middle, with spin–orbit coupling in the valence edge. It and the interface energy are means of the cell's two interfaces. The interface energy is against the bulk semiconductor and the strained contact, whose strain energy is the learned potential's, at the chemical potentials given, which are in the middle of any range that is left free, and against the pure element for any added atoms. That with no reservoir has each cell at the potentials that favour it least, of those that the two crystals allow. A relaxation has settled once its forces are under 0.12 eV/Å and the next step promises under 0.03 eV, or once they are under 0.35 eV/Å and two steps have gained under 0.03 eV.", "check_against_measurements": {"summary": "This method failed its comparison with measurements on such contacts. Against 8 published barriers of cleanly laid or reacted contacts on bare 6H-SiC, it was 0.39 eV off (root mean square), and 0.18 eV too high on average. Seven more, on oxygen-covered 3C-SiC, were 0.71 eV too low. Over all 15, the difference between two contacts was 0.51 eV off, which is worse than the 0.41 eV of predicting none, and had the right sign in only 12 of 23 pairs that differ by 0.2 eV or more. Most compounds, and interface energies, are unchecked. The calculated gaps are 0.11 to 0.14 eV under the measured ones in Hara's thesis (Kyoto University). So these values are this method's, and aren't known to be a real contact's.", "properties": {}}, "known_limit": "Where our DFT code holds a lanthanide's 4f shell in the core, it uses pslibrary's PAW files with an added f projector. That projector was set by agreement with VASP, so a repeat in VASP isn't wholly independent.", "notes": ["the 4f electrons of Er are held in the core, as for a trivalent atom", "every interface is clean and at 0 K; the search lets the outer 3 to 4 Å of each crystal mix, which for a reactive metal can take up most or all of the contact, as that may be only 11 Å thick", "the search is short and can miss the lowest arrangement, and the barriers have no image lowering or band bending", "the k-mesh is shifted to leave out the zone's centre, so states at a band's very edge aren't sampled; a negative barrier means that the Fermi level lies in the band, and its size is rough", "VASP supplied the band edges' small steps from the k-mesh to the true extrema, and the spin–orbit shift", "the learned potential was given Y in place of Er"], "caution": "Some of these results are doubtful; see the notes after them.", "electron_barrier_eV": 0.37, "hole_barrier_eV": 1.85, "hse06_band_gap_eV": 2.22, "interface_energy_J_per_m2": 0.8, "interface_energy_with_no_reservoir_J_per_m2": 0.97, "values_are": "means over the cells", "cells_without_a_result": 0, "barrier_standard_error_eV": 0.16, "barrier_standard_error_is": "from the 0.27 eV by which such a contact's cells usually scatter", "chemical_potentials_against_the_elements_eV": {"Si": -0.36, "C": -0.36, "Er": 0.0}, "cells": [{"contact_face": "(0001)", "contact_strains_percent": [4.0, -4.4], "area_angstrom2": 66.3, "formula": "C71Er36Si70", "electron_barrier_eV": 0.44, "hole_barrier_eV": 1.78, "interface_energy_J_per_m2": 0.72, "rough_electron_barriers_at_the_semiconductors_upper_and_lower_faces_from_the_field_in_its_middle_eV": [0.37, 0.52], "k_mesh": [4, 4, 1], "largest_force_eV_per_angstrom": 0.059, "relaxation_settled": true, "thickest_mixed_layer_angstrom": 1.8, "contact_atoms": 36, "contact_atoms_over_3.6_angstrom_from_the_semiconductors": 21, "structure_from_the_learned_potential": {"lattice_angstrom": [[3.079, 6.157, 0.0], [-9.236, 3.079, 0.0], [0.354, -0.49, 39.427]], "species": ["Er", "Er", "Er", "Er", "Er", "Er", "Er", "Er", "Er", "Er", "Er", "Er", "C", "C", "C", "C", "C", "C", "C", "Si", "Si", "Si", "Si", "Si", "Si", "Si", "C", "C", "C", "C", "C", "C", "C", "Si", "Si", "Si", "Si", "Si", "Si", "Si", "C", "C", "C", "C", "C", "C", "C", "Si", "Si", "Si", "Si", "Si", "Si", "Si", "C", "C", "C", "C", "C", "C", "C", "Si", "Si", "Si", "Si", "Si", "Si", "Si", "C", "C", "C", "C", "C", "C", "C", "Si", "Si", "Si", "Si", "Si", "Si", "Si", "C", "C", "C", "C", "C", "C", "C", "Si", "Si", "Si", "Si", "Si", "Si", "Si", "C", "C", "C", "C", "C", "C", "C", "Si", "Si", "Si", "Si", "Si", "Si", "Si", "C", "C", "C", "C", "C", "C", "C", "Si", "Si", "Si", "Si", "Si", "Si", "Si", "C", "C", "C", "C", "C", "C", "C", "Si", "Si", "Si", "Si", "Si", "Si", "Si", "C", "C", "C", "C", "C", "C", "C", "Si", "Si", "Si", "Si", "Si", "Si", "Si", "Er", "Er", "Er", "Er", "Er", "Er", "C", "Er", "Er", "Er", "Er", "Er", "Er", "Er", "Er", "Er", "Er", "Er", "Er", "Er", "Er", "Er", "Er", "Er", "Er"], "cartesian_positions_angstrom": [[-6.818, 5.072, -16.162], [-3.189, 5.151, -16.138], [0.342, 5.094, -16.12], [-1.17, 2.017, -16.11], [-5.322, 8.155, -16.108], [-4.76, 2.113, -16.018], [-4.892, 5.91, -12.943], [-1.275, 6.394, -12.927], [-2.375, 3.317, -12.839], [1.978, 6.205, -12.822], [1.08, 3.034, -12.832], [-6.905, 2.848, -12.81], [-0.019, 4.712, -11.571], [-6.139, 7.618, -11.572], [0.001, 1.546, -11.49], [-3.065, 1.624, -11.485], [-6.172, 4.548, -11.486], [-3.068, 5.321, -11.413], [-3.095, 7.001, -11.417], [1.54, 4.623, -10.398], [-1.534, 1.583, -10.381], [-7.702, 4.59, -10.378], [-1.495, 7.658, -10.358], [-4.662, 4.669, -10.358], [-1.448, 4.758, -10.343], [-4.712, 7.562, -10.342], [-4.62, 3.084, -9.324], [-1.532, 3.144, -9.302], [-7.702, 3.023, -9.304], [-7.694, 6.154, -9.272], [1.537, 6.171, -9.274], [-4.661, 6.122, -9.174], [-1.497, 6.201, -9.175], [-3.072, 3.096, -8.196], [-6.164, 3.068, -8.195], [0.002, 3.1, -8.184], [-6.159, 9.224, -8.187], [-3.078, 6.161, -8.146], [-6.19, 6.15, -8.134], [0.033, 6.172, -8.136], [0.0, 1.543, -7.104], [-3.082, 4.614, -7.081], [-3.076, 7.707, -7.08], [-3.061, 1.568, -7.081], [-6.174, 4.596, -7.08], [-6.167, 7.703, -7.07], [0.01, 4.622, -7.07], [-1.529, 1.55, -5.992], [-4.624, 4.612, -5.993], [-4.611, 1.549, -5.994], [-1.537, 4.618, -5.99], [-4.62, 7.701, -5.989], [-7.706, 4.612, -5.992], [1.539, 4.62, -5.978], [-1.536, 3.082, -4.897], [-1.539, 6.162, -4.905], [-7.697, 6.154, -4.898], [1.539, 6.165, -4.898], [-4.618, 3.08, -4.897], [-4.619, 6.155, -4.905], [-7.701, 3.079, -4.897], [0.0, 0.0, -3.81], [0.0, 3.079, -3.81], [-6.157, 3.079, -3.81], [-6.157, 6.157, -3.81], [0.0, 6.157, -3.81], [-3.079, 3.079, -3.81], [-3.079, 6.157, -3.81], [0.0, 1.539, -2.721], [0.0, 4.618, -2.721], [-6.157, 4.618, -2.721], [-6.157, 7.696, -2.721], [-3.079, 1.539, -2.721], [-3.079, 4.618, -2.721], [-3.079, 7.696, -2.721], [-4.618, 7.696, -1.633], [-7.696, 4.618, -1.633], [-4.618, 1.539, -1.633], [-4.618, 4.618, -1.633], [1.539, 4.618, -1.633], [-1.539, 1.539, -1.633], [-1.539, 4.618, -1.633], [-7.696, 3.079, -0.544], [-7.696, 6.157, -0.544], [-4.618, 3.079, -0.544], [-4.618, 6.157, -0.544], [1.539, 6.157, -0.544], [-1.539, 3.079, -0.544], [-1.539, 6.157, -0.544], [-3.079, 6.157, 0.544], [-6.157, 3.079, 0.544], [0.0, 6.157, 0.544], [-3.079, 3.079, 0.544], [-6.157, 6.157, 0.544], [0.0, 0.0, 0.544], [0.0, 3.079, 0.544], [-3.079, 7.696, 1.633], [-6.157, 4.618, 1.633], [-3.079, 1.539, 1.633], [-3.079, 4.618, 1.633], [-6.157, 7.696, 1.633], [0.0, 1.539, 1.633], [0.0, 4.618, 1.633], [-1.539, 4.618, 2.721], [-4.618, 1.539, 2.721], [1.539, 4.618, 2.721], [-1.539, 1.539, 2.721], [-4.618, 4.618, 2.721], [-4.618, 7.696, 2.721], [-7.696, 4.618, 2.721], [-1.539, 6.157, 3.81], [-4.618, 3.079, 3.81], [1.539, 6.157, 3.81], [-1.539, 3.079, 3.81], [-4.618, 6.157, 3.81], [-7.696, 3.079, 3.81], [1.539, 3.079, 3.81], [-0.002, 3.081, 4.889], [-0.001, 6.165, 4.895], [-6.151, 6.147, 4.895], [0.001, -0.006, 4.889], [-3.082, 3.081, 4.902], [-3.079, 6.16, 4.906], [-6.155, 3.064, 4.903], [-0.019, 1.536, 5.969], [-6.133, 7.687, 5.98], [0.011, 4.628, 5.978], [-6.154, 4.599, 5.991], [-3.098, 1.546, 6.002], [-3.08, 4.623, 6.005], [-3.074, 7.69, 6.027], [-7.723, 4.607, 7.038], [1.569, 4.611, 7.046], [-1.516, 4.624, 7.066], [-1.553, 1.549, 7.067], [-4.625, 4.606, 7.093], [-4.623, 7.685, 7.108], [-4.614, 1.538, 7.126], [-7.697, 6.141, 8.094], [1.557, 6.155, 8.122], [-1.518, 3.094, 8.137], [-7.734, 3.077, 8.167], [-4.639, 6.146, 8.204], [-1.515, 6.16, 8.22], [-4.612, 3.066, 8.238], [0.04, 3.145, 9.226], [-6.234, 5.898, 9.233], [0.076, 5.885, 9.245], [-6.214, 3.362, 9.247], [-3.001, 3.361, 9.259], [-3.088, 5.855, 9.262], [-0.036, 0.163, 9.269], [-4.568, 1.568, 10.896], [-4.857, 7.57, 11.186], [-1.124, 1.717, 11.529], [0.78, 4.583, 11.702], [-6.737, 4.597, 11.806], [-2.946, 4.601, 11.922], [-1.016, 3.646, 13.019], [-6.058, 2.426, 14.358], [-0.989, 5.616, 14.476], [-2.572, 2.545, 14.54], [2.746, 5.681, 14.5], [0.795, 2.703, 14.534], [-4.815, 5.699, 14.579], [0.757, 4.642, 17.471], [-0.848, 1.566, 17.522], [-4.429, 1.561, 17.515], [-4.904, 7.684, 17.456], [-2.857, 4.628, 17.46], [-6.498, 4.583, 17.413], [-1.08, 5.682, 20.414], [-2.639, 2.6, 20.438], [-6.234, 2.561, 20.419], [2.505, 5.655, 20.419], [-4.691, 5.641, 20.368], [0.96, 2.585, 20.398]]}, "structure_relaxed_in_r2scan": {"lattice_angstrom": [[3.079, 6.157, 0.0], [-9.236, 3.079, 0.0], [0.172, -0.389, 38.748]], "species": ["Er", "Er", "Er", "Er", "Er", "Er", "Er", "Er", "Er", "Er", "Er", "Er", "C", "C", "C", "C", "C", "C", "C", "Si", "Si", "Si", "Si", "Si", "Si", "Si", "C", "C", "C", "C", "C", "C", "C", "Si", "Si", "Si", "Si", "Si", "Si", "Si", "C", "C", "C", "C", "C", "C", "C", "Si", "Si", "Si", "Si", "Si", "Si", "Si", "C", "C", "C", "C", "C", "C", "C", "Si", "Si", "Si", "Si", "Si", "Si", "Si", "C", "C", "C", "C", "C", "C", "C", "Si", "Si", "Si", "Si", "Si", "Si", "Si", "C", "C", "C", "C", "C", "C", "C", "Si", "Si", "Si", "Si", "Si", "Si", "Si", "C", "C", "C", "C", "C", "C", "C", "Si", "Si", "Si", "Si", "Si", "Si", "Si", "C", "C", "C", "C", "C", "C", "C", "Si", "Si", "Si", "Si", "Si", "Si", "Si", "C", "C", "C", "C", "C", "C", "C", "Si", "Si", "Si", "Si", "Si", "Si", "Si", "C", "C", "C", "C", "C", "C", "C", "Si", "Si", "Si", "Si", "Si", "Si", "Si", "Er", "Er", "Er", "Er", "Er", "Er", "C", "Er", "Er", "Er", "Er", "Er", "Er", "Er", "Er", "Er", "Er", "Er", "Er", "Er", "Er", "Er", "Er", "Er", "Er"], "cartesian_positions_angstrom": [[-6.66, 4.98, -16.007], [-3.043, 5.085, -16.025], [0.494, 5.03, -16.012], [-0.977, 1.937, -15.97], [-5.171, 8.063, -16.006], [-4.57, 2.011, -15.906], [-4.901, 5.969, -12.877], [-1.244, 6.368, -12.869], [-2.408, 3.322, -12.778], [2.018, 6.214, -12.787], [1.075, 3.032, -12.786], [-6.835, 2.854, -12.79], [-0.005, 4.693, -11.556], [-6.13, 7.607, -11.556], [0.003, 1.53, -11.466], [-3.063, 1.592, -11.472], [-6.165, 4.552, -11.477], [-3.056, 5.322, -11.416], [-3.089, 6.996, -11.404], [1.55, 4.619, -10.388], [-1.529, 1.574, -10.367], [-7.696, 4.58, -10.368], [-1.488, 7.655, -10.345], [-4.662, 4.657, -10.351], [-1.441, 4.745, -10.336], [-4.697, 7.566, -10.333], [-4.616, 3.078, -9.311], [-1.534, 3.135, -9.293], [-7.695, 3.02, -9.293], [-7.685, 6.148, -9.268], [1.538, 6.164, -9.266], [-4.653, 6.119, -9.171], [-1.497, 6.188, -9.169], [-3.069, 3.091, -8.192], [-6.161, 3.065, -8.191], [0.01, 3.095, -8.187], [-6.158, 9.22, -8.184], [-3.075, 6.156, -8.142], [-6.182, 6.145, -8.132], [0.033, 6.166, -8.133], [0.002, 1.54, -7.1], [-3.08, 4.61, -7.075], [-3.074, 7.703, -7.075], [-3.061, 1.56, -7.076], [-6.172, 4.593, -7.074], [-6.167, 7.698, -7.066], [0.012, 4.615, -7.066], [-1.529, 1.547, -5.99], [-4.622, 4.612, -5.991], [-4.61, 1.546, -5.991], [-1.535, 4.614, -5.988], [-4.619, 7.699, -5.99], [-7.703, 4.609, -5.989], [1.54, 4.618, -5.976], [-1.536, 3.08, -4.895], [-1.539, 6.158, -4.903], [-7.697, 6.151, -4.896], [1.539, 6.162, -4.897], [-4.618, 3.079, -4.896], [-4.619, 6.155, -4.902], [-7.701, 3.075, -4.895], [0.0, 0.0, -3.81], [0.0, 3.079, -3.81], [-6.157, 3.079, -3.81], [-6.157, 6.157, -3.81], [0.0, 6.157, -3.81], [-3.079, 3.079, -3.81], [-3.079, 6.157, -3.81], [0.0, 1.539, -2.721], [0.0, 4.618, -2.721], [-6.157, 4.618, -2.721], [-6.157, 7.696, -2.721], [-3.079, 1.539, -2.721], [-3.079, 4.618, -2.721], [-3.079, 7.696, -2.721], [-4.618, 7.696, -1.633], [-7.696, 4.618, -1.633], [-4.618, 1.539, -1.633], [-4.618, 4.618, -1.633], [1.539, 4.618, -1.633], [-1.539, 1.539, -1.633], [-1.539, 4.618, -1.633], [-7.696, 3.079, -0.544], [-7.696, 6.157, -0.544], [-4.618, 3.079, -0.544], [-4.618, 6.157, -0.544], [1.539, 6.157, -0.544], [-1.539, 3.079, -0.544], [-1.539, 6.157, -0.544], [-3.079, 6.157, 0.544], [-6.157, 3.079, 0.544], [0.0, 6.157, 0.544], [-3.079, 3.079, 0.544], [-6.157, 6.157, 0.544], [0.0, 0.0, 0.544], [0.0, 3.079, 0.544], [-3.079, 7.696, 1.633], [-6.157, 4.618, 1.633], [-3.079, 1.539, 1.633], [-3.079, 4.618, 1.633], [-6.157, 7.696, 1.633], [0.0, 1.539, 1.633], [0.0, 4.618, 1.633], [-1.539, 4.618, 2.721], [-4.618, 1.539, 2.721], [1.539, 4.618, 2.721], [-1.539, 1.539, 2.721], [-4.618, 4.618, 2.721], [-4.618, 7.696, 2.721], [-7.696, 4.618, 2.721], [-1.539, 6.157, 3.81], [-4.618, 3.079, 3.81], [1.539, 6.157, 3.81], [-1.539, 3.079, 3.81], [-4.618, 6.157, 3.81], [-7.696, 3.079, 3.81], [1.539, 3.079, 3.81], [-0.0, 3.08, 4.892], [-0.001, 6.164, 4.892], [-6.153, 6.152, 4.898], [0.001, -0.007, 4.892], [-3.081, 3.085, 4.896], [-3.079, 6.165, 4.902], [-6.157, 3.07, 4.899], [-0.012, 1.533, 5.968], [-6.14, 7.69, 5.981], [0.013, 4.626, 5.971], [-6.155, 4.604, 5.987], [-3.096, 1.547, 5.98], [-3.078, 4.627, 5.991], [-3.079, 7.698, 6.008], [-7.713, 4.612, 7.049], [1.559, 4.61, 7.056], [-1.518, 4.628, 7.055], [-1.558, 1.546, 7.052], [-4.618, 4.616, 7.08], [-4.62, 7.694, 7.102], [-4.617, 1.546, 7.098], [-7.692, 6.143, 8.115], [1.537, 6.155, 8.117], [-1.528, 3.092, 8.108], [-7.719, 3.083, 8.177], [-4.626, 6.15, 8.182], [-1.53, 6.169, 8.185], [-4.61, 3.076, 8.203], [0.012, 3.044, 9.221], [-6.203, 5.962, 9.265], [0.042, 6.021, 9.252], [-6.182, 3.305, 9.268], [-3.01, 3.278, 9.259], [-3.082, 5.943, 9.273], [-0.049, 0.182, 9.268], [-4.522, 1.584, 11.106], [-4.806, 7.637, 11.248], [-0.969, 1.701, 11.575], [0.809, 4.586, 11.615], [-6.464, 4.606, 11.806], [-2.896, 4.618, 11.828], [-0.967, 3.688, 12.936], [-6.044, 2.503, 14.404], [-0.93, 5.658, 14.294], [-2.534, 2.63, 14.428], [2.721, 5.703, 14.505], [0.846, 2.723, 14.37], [-4.773, 5.813, 14.452], [0.744, 4.657, 17.221], [-0.86, 1.612, 17.259], [-4.404, 1.588, 17.316], [-4.881, 7.703, 17.27], [-2.861, 4.672, 17.167], [-6.495, 4.605, 17.12], [-1.095, 5.705, 20.003], [-2.608, 2.623, 20.021], [-6.231, 2.572, 20.042], [2.487, 5.694, 19.979], [-4.683, 5.639, 19.925], [1.006, 2.594, 19.978]]}}, {"contact_face": "(0001)", "contact_strains_percent": [3.1, -0.8], "area_angstrom2": 56.9, "formula": "C57Er25Si60", "electron_barrier_eV": 0.39, "hole_barrier_eV": 1.83, "interface_energy_J_per_m2": 0.86, "rough_electron_barriers_at_the_semiconductors_upper_and_lower_faces_from_the_field_in_its_middle_eV": [0.46, 0.33], "k_mesh": [6, 4, 1], "largest_force_eV_per_angstrom": 0.067, "relaxation_settled": true, "thickest_mixed_layer_angstrom": 0.0, "contact_atoms": 25, "contact_atoms_over_3.6_angstrom_from_the_semiconductors": 15, "structure_from_the_learned_potential": {"lattice_angstrom": [[-6.157, 0.0, 0.0], [-3.079, -9.236, 0.0], [2.064, 2.454, 36.208]], "species": ["Er", "Er", "Er", "Er", "Er", "Er", "Er", "Er", "Er", "Er", "Si", "Si", "Si", "Si", "Si", "Si", "C", "C", "C", "C", "C", "C", "Si", "Si", "Si", "Si", "Si", "Si", "C", "C", "C", "C", "C", "C", "Si", "Si", "Si", "Si", "Si", "Si", "C", "C", "C", "C", "C", "C", "Si", "Si", "Si", "Si", "Si", "Si", "C", "C", "C", "C", "C", "C", "Si", "Si", "Si", "Si", "Si", "Si", "C", "C", "C", "C", "C", "C", "Si", "Si", "Si", "Si", "Si", "Si", "C", "C", "C", "C", "C", "C", "Si", "Si", "Si", "Si", "Si", "Si", "C", "C", "C", "C", "C", "C", "Si", "Si", "Si", "Si", "Si", "Si", "C", "C", "C", "C", "C", "C", "Si", "Si", "Si", "Si", "Si", "Si", "C", "C", "C", "C", "C", "C", "Si", "Si", "Si", "Si", "Si", "Si", "C", "C", "C", "Er", "Er", "Er", "Er", "Er", "Er", "Er", "Er", "Er", "Er", "Er", "Er", "Er", "Er", "Er"], "cartesian_positions_angstrom": [[-2.082, -3.445, -15.626], [-5.156, -8.839, -15.618], [-5.222, -5.124, -15.598], [-8.297, -7.157, -15.613], [-5.29, -1.523, -15.522], [-3.052, -1.524, -12.995], [-3.087, -5.316, -12.817], [-6.169, -6.969, -12.81], [-3.081, -9.008, -12.215], [-6.161, -3.289, -12.219], [-4.339, -1.534, -10.38], [-1.813, -1.535, -10.374], [-1.805, -4.69, -10.315], [-4.883, -7.614, -10.315], [-7.433, -7.617, -10.313], [-4.358, -4.688, -10.314], [-1.539, -3.088, -9.303], [-4.62, -3.086, -9.305], [-7.698, -9.217, -9.304], [-4.618, -9.215, -9.304], [-4.62, -6.152, -9.172], [-7.699, -6.152, -9.172], [-9.236, -9.231, -8.211], [-6.158, -3.075, -8.21], [-3.079, -3.088, -8.18], [-6.157, -9.217, -8.18], [-6.158, -6.124, -8.117], [-3.08, -6.181, -8.117], [-6.157, -1.536, -7.122], [-3.079, -1.535, -7.106], [-6.158, -7.696, -7.073], [-3.08, -4.61, -7.073], [-3.079, -7.725, -7.071], [-6.158, -4.581, -7.07], [-4.621, -1.537, -6.004], [-1.536, -1.537, -6.004], [-4.618, -7.706, -5.982], [-7.698, -7.706, -5.982], [-1.54, -4.604, -5.981], [-4.619, -4.605, -5.981], [-1.54, -3.068, -4.902], [-1.54, -0.006, -4.902], [-4.618, -3.069, -4.902], [-4.618, -0.006, -4.902], [-7.697, -6.155, -4.904], [-4.618, -6.156, -4.904], [-6.157, -6.157, -3.81], [-6.157, -3.079, -3.81], [-3.079, -6.157, -3.81], [-3.079, -3.079, -3.81], [-3.079, 0.0, -3.81], [0.0, 0.0, -3.81], [-6.157, -4.618, -2.721], [-6.157, -1.539, -2.721], [-3.079, -4.618, -2.721], [-3.079, -1.539, -2.721], [-6.157, -7.696, -2.721], [-3.079, -7.696, -2.721], [-4.618, -7.696, -1.633], [-4.618, -4.618, -1.633], [-7.696, -7.696, -1.633], [-1.539, -4.618, -1.633], [-1.539, -1.539, -1.633], [-4.618, -1.539, -1.633], [-4.618, -6.157, -0.544], [-4.618, -3.079, -0.544], [-7.696, -6.157, -0.544], [-1.539, -3.079, -0.544], [-1.539, 0.0, -0.544], [-4.618, 0.0, -0.544], [-3.079, -9.236, 0.544], [-3.079, -6.157, 0.544], [-6.157, -9.236, 0.544], [-6.157, -6.157, 0.544], [-6.157, -3.079, 0.544], [-3.079, -3.079, 0.544], [-3.079, -7.696, 1.633], [-3.079, -4.618, 1.633], [-6.157, -7.696, 1.633], [-6.157, -4.618, 1.633], [-6.157, -1.539, 1.633], [-3.079, -1.539, 1.633], [-4.618, -1.539, 2.721], [-7.696, -7.696, 2.721], [-1.539, -1.539, 2.721], [-4.618, -7.696, 2.721], [-4.618, -4.618, 2.721], [-1.539, -4.618, 2.721], [-7.696, -9.236, 3.81], [-7.696, -6.157, 3.81], [-4.618, -9.236, 3.81], [-4.618, -6.157, 3.81], [-4.618, -3.079, 3.81], [-1.539, -3.079, 3.81], [-3.08, -3.098, 4.899], [-6.156, -9.237, 4.89], [-6.156, -3.103, 4.908], [-3.078, -9.237, 4.89], [-3.08, -6.143, 4.899], [-6.156, -6.138, 4.908], [-6.151, -1.559, 5.961], [-6.151, -7.68, 5.962], [-3.079, -7.68, 5.964], [-3.08, -1.56, 5.962], [-3.086, -4.621, 6.035], [-6.159, -4.621, 6.07], [-7.689, -7.679, 7.025], [-1.533, -1.564, 7.024], [-4.615, -7.681, 7.042], [-4.616, -1.563, 7.04], [-1.573, -4.622, 7.172], [-4.595, -4.621, 7.18], [-7.682, -9.23, 8.038], [-1.524, -0.014, 8.039], [-1.551, -3.03, 8.22], [-7.707, -6.213, 8.221], [-4.609, -3.039, 8.259], [-4.607, -6.203, 8.26], [-6.134, 0.002, 9.087], [-6.132, -9.248, 9.087], [-6.174, -3.017, 9.328], [-6.171, -6.228, 9.33], [-3.057, -6.624, 9.353], [-3.06, -2.623, 9.355], [-6.184, -1.346, 10.41], [-6.187, -7.9, 10.412], [-6.28, -4.622, 10.478], [-4.052, -4.619, 11.452], [-4.079, -8.396, 11.648], [-4.08, -0.844, 11.647], [-7.133, -6.396, 11.98], [-0.974, -2.843, 11.982], [-3.19, -6.44, 14.73], [-3.187, -2.796, 14.721], [-6.2, -0.867, 14.85], [-6.193, -8.362, 14.84], [-6.203, -4.616, 14.951], [-4.133, -0.924, 17.698], [-4.156, -8.29, 17.748], [-7.227, -6.491, 17.699], [-4.124, -4.598, 17.708], [-1.074, -2.766, 17.708]]}, "structure_relaxed_in_r2scan": {"lattice_angstrom": [[-6.157, 0.0, 0.0], [-3.079, -9.236, 0.0], [2.1, 2.453, 35.736]], "species": ["Er", "Er", "Er", "Er", "Er", "Er", "Er", "Er", "Er", "Er", "Si", "Si", "Si", "Si", "Si", "Si", "C", "C", "C", "C", "C", "C", "Si", "Si", "Si", "Si", "Si", "Si", "C", "C", "C", "C", "C", "C", "Si", "Si", "Si", "Si", "Si", "Si", "C", "C", "C", "C", "C", "C", "Si", "Si", "Si", "Si", "Si", "Si", "C", "C", "C", "C", "C", "C", "Si", "Si", "Si", "Si", "Si", "Si", "C", "C", "C", "C", "C", "C", "Si", "Si", "Si", "Si", "Si", "Si", "C", "C", "C", "C", "C", "C", "Si", "Si", "Si", "Si", "Si", "Si", "C", "C", "C", "C", "C", "C", "Si", "Si", "Si", "Si", "Si", "Si", "C", "C", "C", "C", "C", "C", "Si", "Si", "Si", "Si", "Si", "Si", "C", "C", "C", "C", "C", "C", "Si", "Si", "Si", "Si", "Si", "Si", "C", "C", "C", "Er", "Er", "Er", "Er", "Er", "Er", "Er", "Er", "Er", "Er", "Er", "Er", "Er", "Er", "Er"], "cartesian_positions_angstrom": [[-2.062, -3.462, -15.518], [-5.123, -8.86, -15.493], [-5.215, -5.113, -15.515], [-8.304, -7.158, -15.556], [-5.293, -1.507, -15.506], [-3.082, -1.54, -12.966], [-3.025, -5.332, -12.784], [-6.106, -6.993, -12.79], [-3.118, -9.028, -12.268], [-6.186, -3.293, -12.278], [-4.414, -1.54, -10.388], [-1.76, -1.541, -10.393], [-1.743, -4.68, -10.344], [-4.826, -7.63, -10.343], [-7.488, -7.63, -10.36], [-4.412, -4.68, -10.359], [-1.542, -3.086, -9.299], [-4.619, -3.088, -9.302], [-7.699, -9.224, -9.305], [-4.62, -9.228, -9.302], [-4.618, -6.153, -9.199], [-7.697, -6.159, -9.2], [-9.237, -9.235, -8.207], [-6.159, -3.078, -8.206], [-3.081, -3.091, -8.179], [-6.159, -9.223, -8.181], [-6.158, -6.128, -8.138], [-3.079, -6.184, -8.138], [-6.157, -1.539, -7.112], [-3.08, -1.538, -7.101], [-6.157, -7.694, -7.079], [-3.079, -4.619, -7.077], [-3.08, -7.723, -7.073], [-6.158, -4.591, -7.072], [-4.623, -1.538, -6.002], [-1.536, -1.539, -6.003], [-4.618, -7.705, -5.987], [-7.697, -7.704, -5.987], [-1.539, -4.609, -5.986], [-4.619, -4.609, -5.986], [-1.54, -3.072, -4.902], [-1.54, -0.006, -4.902], [-4.618, -3.072, -4.902], [-4.618, -0.005, -4.902], [-7.697, -6.157, -4.904], [-4.618, -6.157, -4.904], [-6.157, -6.157, -3.81], [-6.157, -3.079, -3.81], [-3.079, -6.157, -3.81], [-3.079, -3.079, -3.81], [-3.079, 0.0, -3.81], [0.0, 0.0, -3.81], [-6.157, -4.618, -2.721], [-6.157, -1.539, -2.721], [-3.079, -4.618, -2.721], [-3.079, -1.539, -2.721], [-6.157, -7.696, -2.721], [-3.079, -7.696, -2.721], [-4.618, -7.696, -1.633], [-4.618, -4.618, -1.633], [-7.696, -7.696, -1.633], [-1.539, -4.618, -1.633], [-1.539, -1.539, -1.633], [-4.618, -1.539, -1.633], [-4.618, -6.157, -0.544], [-4.618, -3.079, -0.544], [-7.696, -6.157, -0.544], [-1.539, -3.079, -0.544], [-1.539, 0.0, -0.544], [-4.618, 0.0, -0.544], [-3.079, -9.236, 0.544], [-3.079, -6.157, 0.544], [-6.157, -9.236, 0.544], [-6.157, -6.157, 0.544], [-6.157, -3.079, 0.544], [-3.079, -3.079, 0.544], [-3.079, -7.696, 1.633], [-3.079, -4.618, 1.633], [-6.157, -7.696, 1.633], [-6.157, -4.618, 1.633], [-6.157, -1.539, 1.633], [-3.079, -1.539, 1.633], [-4.618, -1.539, 2.721], [-7.696, -7.696, 2.721], [-1.539, -1.539, 2.721], [-4.618, -7.696, 2.721], [-4.618, -4.618, 2.721], [-1.539, -4.618, 2.721], [-7.696, -9.236, 3.81], [-7.696, -6.157, 3.81], [-4.618, -9.236, 3.81], [-4.618, -6.157, 3.81], [-4.618, -3.079, 3.81], [-1.539, -3.079, 3.81], [-3.08, -3.093, 4.904], [-6.157, -9.239, 4.894], [-6.157, -3.096, 4.91], [-3.079, -9.232, 4.894], [-3.08, -6.142, 4.904], [-6.157, -6.14, 4.91], [-6.155, -1.55, 5.964], [-6.154, -7.685, 5.964], [-3.079, -7.677, 5.972], [-3.079, -1.558, 5.971], [-3.083, -4.618, 6.038], [-6.163, -4.618, 6.063], [-7.689, -7.674, 7.039], [-1.532, -1.562, 7.039], [-4.622, -7.681, 7.048], [-4.622, -1.555, 7.048], [-1.568, -4.618, 7.178], [-4.601, -4.618, 7.172], [-7.681, -9.225, 8.056], [-1.525, -0.01, 8.056], [-1.546, -3.026, 8.234], [-7.703, -6.209, 8.235], [-4.618, -3.036, 8.243], [-4.617, -6.199, 8.245], [-6.132, 0.025, 9.11], [-6.133, -9.262, 9.112], [-6.163, -3.02, 9.341], [-6.163, -6.216, 9.343], [-3.072, -6.556, 9.36], [-3.073, -2.679, 9.36], [-6.165, -1.338, 10.434], [-6.167, -7.9, 10.437], [-6.241, -4.617, 10.502], [-4.039, -4.619, 11.551], [-4.064, -8.373, 11.629], [-4.066, -0.862, 11.631], [-7.062, -6.394, 11.991], [-0.908, -2.842, 11.984], [-3.206, -6.475, 14.663], [-3.186, -2.785, 14.654], [-6.203, -0.859, 14.784], [-6.177, -8.368, 14.764], [-6.192, -4.602, 14.842], [-4.114, -0.924, 17.457], [-4.128, -8.309, 17.589], [-7.206, -6.494, 17.421], [-4.11, -4.606, 17.512], [-1.059, -2.77, 17.467]]}}, {"contact_face": "(0001)", "contact_strains_percent": [-0.8, -1.8], "area_angstrom2": 75.8, "formula": "C72Er42Si80", "electron_barrier_eV": 0.28, "hole_barrier_eV": 1.94, "interface_energy_J_per_m2": 0.83, "rough_electron_barriers_at_the_semiconductors_upper_and_lower_faces_from_the_field_in_its_middle_eV": [0.17, 0.39], "k_mesh": [4, 2, 1], "largest_force_eV_per_angstrom": 0.107, "relaxation_settled": true, "thickest_mixed_layer_angstrom": 0.0, "contact_atoms": 42, "contact_atoms_over_3.6_angstrom_from_the_semiconductors": 28, "structure_from_the_learned_potential": {"lattice_angstrom": [[-6.157, 0.0, 0.0], [-3.079, -12.314, 0.0], [-2.464, 1.973, 38.939]], "species": ["Er", "Er", "Er", "Er", "Er", "Er", "Er", "Er", "Er", "Er", "Er", "Er", "Er", "Er", "Si", "Si", "Si", "Si", "Si", "Si", "Si", "Si", "C", "C", "C", "C", "C", "C", "C", "C", "Si", "Si", "Si", "Si", "Si", "Si", "Si", "Si", "C", "C", "C", "C", "C", "C", "C", "C", "Si", "Si", "Si", "Si", "Si", "Si", "Si", "Si", "C", "C", "C", "C", "C", "C", "C", "C", "Si", "Si", "Si", "Si", "Si", "Si", "Si", "Si", "C", "C", "C", "C", "C", "C", "C", "C", "Si", "Si", "Si", "Si", "Si", "Si", "Si", "Si", "C", "C", "C", "C", "C", "C", "C", "C", "Si", "Si", "Si", "Si", "Si", "Si", "Si", "Si", "C", "C", "C", "C", "C", "C", "C", "C", "Si", "Si", "Si", "Si", "Si", "Si", "Si", "Si", "C", "C", "C", "C", "C", "C", "C", "C", "Si", "Si", "Si", "Si", "Si", "Si", "Si", "Si", "C", "C", "C", "C", "C", "C", "C", "C", "Si", "Si", "Si", "Si", "Si", "Si", "Si", "Si", "C", "C", "C", "C", "C", "C", "C", "C", "Si", "Si", "Si", "Si", "Si", "Si", "Si", "Si", "Er", "Er", "Er", "Er", "Er", "Er", "Er", "Er", "Er", "Er", "Er", "Er", "Er", "Er", "Er", "Er", "Er", "Er", "Er", "Er", "Er", "Er", "Er", "Er", "Er", "Er", "Er", "Er"], "cartesian_positions_angstrom": [[-2.178, 0.01, -15.787], [-5.209, -8.702, -15.682], [-2.131, -3.592, -15.684], [-5.25, -5.168, -15.616], [-2.167, -7.125, -15.621], [-5.322, -1.717, -15.511], [-8.4, -10.576, -15.51], [-6.123, -10.552, -12.997], [-3.047, -1.738, -13.0], [-6.193, -6.925, -12.785], [-3.113, -5.368, -12.79], [-6.165, -3.361, -12.184], [-3.084, -8.941, -12.174], [-6.147, 0.007, -12.124], [-7.399, -10.727, -10.374], [-4.321, -1.578, -10.375], [-4.906, -10.73, -10.369], [-1.828, -1.575, -10.37], [-1.818, -4.705, -10.294], [-4.896, -7.6, -10.294], [-7.428, -7.604, -10.287], [-4.355, -4.701, -10.288], [-7.694, -12.31, -9.331], [-1.541, 0.004, -9.325], [-4.621, -9.198, -9.285], [-7.695, -9.201, -9.282], [-1.542, -3.106, -9.285], [-4.616, -3.103, -9.283], [-4.622, -6.152, -9.144], [-1.544, -6.152, -9.145], [-9.234, -12.31, -8.238], [-3.079, -9.226, -8.201], [-6.157, -3.08, -8.201], [-3.078, 0.005, -8.198], [-6.157, -9.205, -8.162], [-3.078, -3.1, -8.163], [-3.082, -6.185, -8.094], [-6.16, -6.119, -8.094], [-3.078, -10.78, -7.129], [-6.156, -1.528, -7.13], [-6.156, -10.772, -7.107], [-3.078, -1.535, -7.108], [-3.08, -4.614, -7.055], [-6.158, -7.691, -7.056], [-3.08, -7.73, -7.055], [-6.158, -4.577, -7.053], [-7.701, -10.778, -6.007], [-4.612, -10.778, -6.007], [-4.622, -1.532, -6.008], [-1.533, -1.532, -6.008], [-7.698, -7.707, -5.971], [-1.539, -4.603, -5.971], [-4.618, -7.707, -5.971], [-4.619, -4.603, -5.97], [-7.697, -9.248, -4.9], [-1.54, -6.155, -4.898], [-1.54, -3.062, -4.901], [-4.618, -9.247, -4.9], [-4.618, -6.155, -4.898], [-4.618, -3.062, -4.9], [-4.62, 0.002, -4.914], [-1.538, 0.002, -4.913], [-6.157, -12.314, -3.81], [-6.157, -9.236, -3.81], [-6.157, -6.157, -3.81], [-3.079, -12.314, -3.81], [-3.079, -9.236, -3.81], [-3.079, -6.157, -3.81], [-3.079, -3.079, -3.81], [-6.157, -3.079, -3.81], [-6.157, -10.775, -2.721], [-6.157, -7.696, -2.721], [-6.157, -4.618, -2.721], [-3.079, -10.775, -2.721], [-3.079, -7.696, -2.721], [-3.079, -4.618, -2.721], [-3.079, -1.539, -2.721], [-6.157, -1.539, -2.721], [-1.539, -1.539, -1.633], [-4.618, -10.775, -1.633], [-4.618, -7.696, -1.633], [-4.618, -1.539, -1.633], [-7.696, -10.775, -1.633], [-7.696, -7.696, -1.633], [-1.539, -4.618, -1.633], [-4.618, -4.618, -1.633], [-1.539, 0.0, -0.544], [-4.618, -9.236, -0.544], [-4.618, -6.157, -0.544], [-4.618, 0.0, -0.544], [-7.696, -9.236, -0.544], [-1.539, -6.157, -0.544], [-1.539, -3.079, -0.544], [-4.618, -3.079, -0.544], [-6.157, -3.079, 0.544], [-3.079, -12.314, 0.544], [-3.079, -9.236, 0.544], [-3.079, -3.079, 0.544], [-6.157, -12.314, 0.544], [-6.157, -9.236, 0.544], [-6.157, -6.157, 0.544], [-3.079, -6.157, 0.544], [-6.157, -1.539, 1.633], [-3.079, -10.775, 1.633], [-3.079, -7.696, 1.633], [-3.079, -1.539, 1.633], [-6.157, -10.775, 1.633], [-6.157, -7.696, 1.633], [-6.157, -4.618, 1.633], [-3.079, -4.618, 1.633], [-4.618, -4.618, 2.721], [-4.618, -1.539, 2.721], [-7.696, -10.775, 2.721], [-1.539, -4.618, 2.721], [-1.539, -1.539, 2.721], [-4.618, -10.775, 2.721], [-4.618, -7.696, 2.721], [-7.696, -7.696, 2.721], [-4.618, -3.079, 3.81], [-7.696, -12.314, 3.81], [-7.696, -9.236, 3.81], [-1.539, -3.079, 3.81], [-4.618, -12.314, 3.81], [-4.618, -9.236, 3.81], [-4.618, -6.157, 3.81], [-1.539, -6.157, 3.81], [-3.077, -6.167, 4.894], [-3.07, -3.074, 4.896], [-6.148, -12.322, 4.896], [-6.158, -6.166, 4.895], [-6.165, -3.074, 4.896], [-3.087, -12.323, 4.896], [-3.08, -9.23, 4.895], [-6.155, -9.23, 4.894], [-3.065, -4.622, 5.973], [-6.17, -4.621, 5.974], [-6.143, -10.776, 5.974], [-3.092, -10.776, 5.975], [-6.155, -7.699, 6.01], [-3.064, -1.541, 6.012], [-3.078, -7.699, 6.01], [-6.171, -1.541, 6.013], [-4.617, -4.616, 7.011], [-7.696, -10.784, 7.011], [-4.617, -1.542, 7.071], [-1.539, -4.632, 7.073], [-4.618, -10.769, 7.074], [-7.694, -7.697, 7.103], [-4.616, -7.703, 7.106], [-1.539, -1.543, 7.141], [-7.696, -9.262, 8.096], [-4.618, -6.138, 8.098], [-4.619, -3.077, 8.13], [-4.619, -0.008, 8.131], [-1.539, -3.116, 8.201], [-4.619, -12.284, 8.201], [-7.696, -6.171, 8.238], [-4.617, -9.23, 8.241], [-3.12, -3.382, 9.214], [-6.199, -12.021, 9.216], [-6.116, -3.378, 9.216], [-3.038, -12.023, 9.218], [-3.003, -9.535, 9.224], [-6.082, -5.866, 9.225], [-3.15, -5.868, 9.227], [-6.23, -9.533, 9.227], [-4.618, -1.546, 11.073], [-4.606, -8.238, 11.251], [-7.682, -7.173, 11.25], [-4.62, -4.935, 11.633], [-7.7, -10.478, 11.638], [-4.616, -12.056, 11.706], [-1.538, -3.346, 11.704], [-5.74, -6.792, 14.413], [-2.66, -8.603, 14.419], [-2.659, -1.539, 14.438], [-2.574, -5.143, 14.472], [-5.659, -10.25, 14.476], [-5.655, -3.243, 14.492], [-8.732, -12.149, 14.496], [-4.659, -12.089, 17.4], [-7.741, -10.334, 17.426], [-4.655, -8.564, 17.41], [-1.579, -3.3, 17.4], [-4.654, -1.544, 17.441], [-7.734, -6.832, 17.415], [-4.66, -5.066, 17.404], [-8.789, -12.109, 20.369], [-5.672, -10.332, 20.375], [-2.631, -8.548, 20.37], [-5.689, -3.329, 20.363], [-2.598, -1.51, 20.369], [-5.682, -6.837, 20.37], [-2.61, -5.022, 20.355]]}, "structure_relaxed_in_r2scan": {"lattice_angstrom": [[-6.157, 0.0, 0.0], [-3.079, -12.314, 0.0], [-2.589, 1.959, 38.156]], "species": ["Er", "Er", "Er", "Er", "Er", "Er", "Er", "Er", "Er", "Er", "Er", "Er", "Er", "Er", "Si", "Si", "Si", "Si", "Si", "Si", "Si", "Si", "C", "C", "C", "C", "C", "C", "C", "C", "Si", "Si", "Si", "Si", "Si", "Si", "Si", "Si", "C", "C", "C", "C", "C", "C", "C", "C", "Si", "Si", "Si", "Si", "Si", "Si", "Si", "Si", "C", "C", "C", "C", "C", "C", "C", "C", "Si", "Si", "Si", "Si", "Si", "Si", "Si", "Si", "C", "C", "C", "C", "C", "C", "C", "C", "Si", "Si", "Si", "Si", "Si", "Si", "Si", "Si", "C", "C", "C", "C", "C", "C", "C", "C", "Si", "Si", "Si", "Si", "Si", "Si", "Si", "Si", "C", "C", "C", "C", "C", "C", "C", "C", "Si", "Si", "Si", "Si", "Si", "Si", "Si", "Si", "C", "C", "C", "C", "C", "C", "C", "C", "Si", "Si", "Si", "Si", "Si", "Si", "Si", "Si", "C", "C", "C", "C", "C", "C", "C", "C", "Si", "Si", "Si", "Si", "Si", "Si", "Si", "Si", "C", "C", "C", "C", "C", "C", "C", "C", "Si", "Si", "Si", "Si", "Si", "Si", "Si", "Si", "Er", "Er", "Er", "Er", "Er", "Er", "Er", "Er", "Er", "Er", "Er", "Er", "Er", "Er", "Er", "Er", "Er", "Er", "Er", "Er", "Er", "Er", "Er", "Er", "Er", "Er", "Er", "Er"], "cartesian_positions_angstrom": [[-1.958, 0.022, -15.581], [-5.044, -8.712, -15.503], [-1.973, -3.572, -15.516], [-5.142, -5.168, -15.526], [-2.053, -7.118, -15.528], [-5.189, -1.704, -15.514], [-8.256, -10.571, -15.519], [-6.156, -10.576, -12.952], [-3.075, -1.745, -12.96], [-6.085, -6.952, -12.751], [-3.006, -5.343, -12.765], [-6.174, -3.372, -12.291], [-3.095, -8.932, -12.304], [-6.177, 0.004, -12.232], [-7.463, -10.735, -10.388], [-4.382, -1.575, -10.391], [-4.85, -10.729, -10.388], [-1.773, -1.581, -10.39], [-1.742, -4.688, -10.321], [-4.818, -7.63, -10.32], [-7.474, -7.626, -10.336], [-4.392, -4.692, -10.339], [-7.694, -12.313, -9.318], [-1.54, 0.001, -9.324], [-4.618, -9.216, -9.266], [-7.685, -9.213, -9.274], [-1.539, -3.098, -9.272], [-4.607, -3.101, -9.28], [-4.61, -6.157, -9.172], [-1.532, -6.159, -9.172], [-9.235, -12.314, -8.227], [-3.072, -9.233, -8.194], [-6.15, -3.082, -8.198], [-3.076, 0.001, -8.194], [-6.154, -9.214, -8.157], [-3.075, -3.1, -8.161], [-3.072, -6.186, -8.117], [-6.151, -6.126, -8.118], [-3.077, -10.783, -7.112], [-6.155, -1.532, -7.114], [-6.156, -10.777, -7.095], [-3.077, -1.537, -7.098], [-3.075, -4.622, -7.057], [-6.153, -7.691, -7.057], [-3.078, -7.725, -7.054], [-6.155, -4.588, -7.054], [-7.7, -10.78, -6.003], [-4.611, -10.781, -6.003], [-4.621, -1.534, -6.005], [-1.532, -1.535, -6.005], [-7.694, -7.705, -5.978], [-1.536, -4.609, -5.975], [-4.615, -7.706, -5.974], [-4.616, -4.608, -5.976], [-7.696, -9.246, -4.898], [-1.539, -6.158, -4.895], [-1.54, -3.066, -4.898], [-4.618, -9.248, -4.897], [-4.618, -6.156, -4.895], [-4.618, -3.066, -4.898], [-4.62, -0.0, -4.906], [-1.538, -0.001, -4.906], [-6.157, -12.314, -3.81], [-6.157, -9.236, -3.81], [-6.157, -6.157, -3.81], [-3.079, -12.314, -3.81], [-3.079, -9.236, -3.81], [-3.079, -6.157, -3.81], [-3.079, -3.079, -3.81], [-6.157, -3.079, -3.81], [-6.157, -10.775, -2.721], [-6.157, -7.696, -2.721], [-6.157, -4.618, -2.721], [-3.079, -10.775, -2.721], [-3.079, -7.696, -2.721], [-3.079, -4.618, -2.721], [-3.079, -1.539, -2.721], [-6.157, -1.539, -2.721], [-1.539, -1.539, -1.633], [-4.618, -10.775, -1.633], [-4.618, -7.696, -1.633], [-4.618, -1.539, -1.633], [-7.696, -10.775, -1.633], [-7.696, -7.696, -1.633], [-1.539, -4.618, -1.633], [-4.618, -4.618, -1.633], [-1.539, 0.0, -0.544], [-4.618, -9.236, -0.544], [-4.618, -6.157, -0.544], [-4.618, 0.0, -0.544], [-7.696, -9.236, -0.544], [-1.539, -6.157, -0.544], [-1.539, -3.079, -0.544], [-4.618, -3.079, -0.544], [-6.157, -3.079, 0.544], [-3.079, -12.314, 0.544], [-3.079, -9.236, 0.544], [-3.079, -3.079, 0.544], [-6.157, -12.314, 0.544], [-6.157, -9.236, 0.544], [-6.157, -6.157, 0.544], [-3.079, -6.157, 0.544], [-6.157, -1.539, 1.633], [-3.079, -10.775, 1.633], [-3.079, -7.696, 1.633], [-3.079, -1.539, 1.633], [-6.157, -10.775, 1.633], [-6.157, -7.696, 1.633], [-6.157, -4.618, 1.633], [-3.079, -4.618, 1.633], [-4.618, -4.618, 2.721], [-4.618, -1.539, 2.721], [-7.696, -10.775, 2.721], [-1.539, -4.618, 2.721], [-1.539, -1.539, 2.721], [-4.618, -10.775, 2.721], [-4.618, -7.696, 2.721], [-7.696, -7.696, 2.721], [-4.618, -3.079, 3.81], [-7.696, -12.314, 3.81], [-7.696, -9.236, 3.81], [-1.539, -3.079, 3.81], [-4.618, -12.314, 3.81], [-4.618, -9.236, 3.81], [-4.618, -6.157, 3.81], [-1.539, -6.157, 3.81], [-3.077, -6.16, 4.893], [-3.069, -3.07, 4.901], [-6.147, -12.324, 4.901], [-6.158, -6.16, 4.892], [-6.167, -3.071, 4.9], [-3.088, -12.324, 4.9], [-3.08, -9.233, 4.893], [-6.156, -9.233, 4.893], [-3.065, -4.616, 5.97], [-6.172, -4.617, 5.968], [-6.143, -10.777, 5.969], [-3.094, -10.778, 5.967], [-6.158, -7.696, 5.988], [-3.065, -1.54, 6.016], [-3.08, -7.696, 5.988], [-6.17, -1.54, 6.016], [-4.62, -4.609, 7.01], [-7.698, -10.785, 7.008], [-4.617, -1.539, 7.083], [-1.538, -4.624, 7.083], [-4.617, -10.769, 7.084], [-7.698, -7.694, 7.075], [-4.619, -7.701, 7.077], [-1.538, -1.539, 7.159], [-7.7, -9.259, 8.069], [-4.622, -6.134, 8.072], [-4.618, -3.09, 8.128], [-4.619, 0.012, 8.129], [-1.537, -3.121, 8.219], [-4.615, -12.272, 8.221], [-7.696, -6.175, 8.206], [-4.618, -9.22, 8.209], [-3.13, -3.324, 9.272], [-6.21, -12.067, 9.272], [-6.103, -3.302, 9.28], [-3.023, -12.09, 9.282], [-3.007, -9.429, 9.228], [-6.089, -5.966, 9.228], [-3.15, -5.96, 9.221], [-6.232, -9.436, 9.221], [-4.61, -1.544, 11.25], [-4.625, -8.366, 11.327], [-7.7, -7.053, 11.315], [-4.612, -4.959, 11.52], [-7.689, -10.452, 11.516], [-4.624, -12.147, 11.713], [-1.541, -3.268, 11.71], [-5.708, -6.801, 14.343], [-2.631, -8.62, 14.343], [-2.644, -1.555, 14.371], [-2.582, -5.139, 14.301], [-5.675, -10.273, 14.288], [-5.63, -3.269, 14.381], [-8.703, -12.129, 14.382], [-4.656, -12.09, 17.029], [-7.755, -10.341, 17.151], [-4.649, -8.571, 17.083], [-1.584, -3.319, 17.057], [-4.686, -1.534, 17.197], [-7.746, -6.844, 17.116], [-4.659, -5.059, 17.104], [-8.796, -12.11, 19.972], [-5.674, -10.346, 19.834], [-2.627, -8.562, 19.95], [-5.721, -3.337, 19.919], [-2.596, -1.53, 19.836], [-5.691, -6.842, 19.851], [-2.634, -5.036, 19.9]]}}], "notes_on_the_results": {"notes": ["in 1 of its 3 cells the two crystals have mixed, so the interface isn't abrupt: the barrier there is that of the mixed layer found, and not of the contact's own crystal and face, and the interface energy includes the heat of that reaction, as far as this thin cell and short search let it go", "the search could add or remove atoms at the chemical potentials given, as if from a reservoir, and the interface energy includes what that gained; had the two crystals been their only source, with pure elements left over, the same cells would give 0.97 J/m², or less if those elements reacted in turn", "the learned potential has this contact's own cell up to 4% from r²SCAN's, so its choice of cells, and the strain energy that the interface energy rests on, are less sure"]}, "run_times": ["structure search with the learned potential PET-MAD, 3 runs (142 to 194 atoms): 600 to 749 s each on 16 vCPUs (AMD EPYC, Intel Xeon).", "r²SCAN relaxation in our DFT code, 3 runs (142 to 194 atoms): 134 to 356 s each on 16 vCPUs (AMD EPYC, Intel Xeon).", "r²SCAN single point in our DFT code (177 atoms): 641 s on 16 vCPUs (AMD EPYC).", "r²SCAN single point in our DFT code, 2 runs (142 to 194 atoms): 95 to 118 s each on 16 vCPUs (AMD EPYC)."]}